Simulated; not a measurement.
{"formula": "GaPoBr", "space_group": "P2_1/c", "property": "point defect", "of": {"defect": "Po vacancy"}, "method": {"name": "HSE06 supercell at one k-point, with the atoms held where r²SCAN+rVV10 left them after a search in PBEsol, and corrected for its size", "program": "VASP 6.6.1, with our DFT code for the band gap and the permittivities, and pydefect 0.10.1 for the correction", "known_error": "Seven anion vacancies' levels were 0.5 eV from measured ones on average."}, "notes": ["Charges from +2 to −2 were calculated, in a supercell of 48 atoms whose images lie 11.0 Å apart. There, at one mean-value k-point, away from Γ, VASP relaxed 15 defect structures with PBEsol, and then, with r²SCAN+rVV10, the best at each charge that the defect held. A relaxation stops, often at its first step in the second functional, once it is predicted to gain under 4 meV more in the first or 8 meV in the second, and that gain is counted. One that runs out of steps may have up to 50 meV left. The size correction (after Kumagai and Oba) uses a static permittivity of 6.0 to 12.3 by axis.", "The remaining notes are on the crystal's structure and ground state.", "Nearly all the compounds of Po from which the hull is built are copies of like elements' compounds, so a missing competing phase is likelier than usual.", "Without spin–orbit coupling, the gap in r²SCAN+rVV10 of a compound of Pb, Bi or Po can be far wider than the real one, as it is in PbTe and Bi₂Te₃.", "With spin–orbit coupling a gap in r²SCAN+rVV10 is usually too narrow, so it needn't be nearer the real one than the gap without."], "caution": "Some of these results are doubtful; see the notes after them.", "values": {"host_band_gap_eV": 2.19, "stable_charges": null, "transition_levels": [{"charges": "+2/0", "above_valence_band_eV": 0.72, "below_conduction_band_eV": 1.47}, {"charges": "0/-2", "above_valence_band_eV": null, "below_conduction_band_eV": null}]}, "structure": {"cell": {"a": 7.424, "b": 7.317, "c": 8.154, "beta": 117.71}, "sites": [["Ga", "4e", 0.0341, 0.1999, 0.3983], ["Po", "4e", 0.2063, 0.6379, 0.9322], ["Br", "4e", 0.3195, 0.1153, 0.0833]], "relaxed_in": "r²SCAN+rVV10", "starting_structure": "a guess, made by putting other elements into another crystal's structure, with its cell estimated from like compounds, by learned potentials and a fit to DFT's volumes"}, "ground_state": {"method": "r²SCAN+rVV10", "program": "our DFT code", "energy_above_hull_meV_per_atom": 20, "magnetic_order": "none"}, "notes_on_the_results": {"notes": ["VASP then ran HSE06 on five of the defect's structures and on the perfect cell, with the atoms held. Those are the states that were stable in r²SCAN or might become so, and the hybrid hasn't tested any other charge. The valence-band top is the perfect cell's highest level, moved by r²SCAN's step from its k-point to the true top, and the gap of 2.2 eV is HSE06's by our DFT code. These values leave out spin–orbit coupling, which narrows the ground state's gap by 0.56 eV.", "As the Fermi level rises through the gap, the defect's charge seems to go from +2 to 0, then −2. (+2/0) lies 0.72 eV above the valence-band top and 1.47 eV below the conduction-band bottom. It takes more than one electron at once (negative U), and there the charge +1 lies 0.23 eV higher. (0/−2) isn't settled: at a charge of −1, no state was found that holds its hole, but with a calculated band mass of 0.46 free-electron masses that would be bound too tightly for a hydrogen-like model. Whatever that state's energy, the charges 0 and −2 cross 1.86 eV above the valence-band top and 0.33 eV below the conduction-band bottom. The charge of 0 may not be stable at all, since the state at a charge of −1 may lie lower.", "Counting from the valence-band top, the study from r²SCAN+rVV10's energies, in the same gap, has (+2/0) at 0.62 eV; (0/−2) unsettled at 1.74 eV.", "At a charge of +2, one Br atom nearby moves 2.1 Å towards the site, and then has 1 Ga at 2.31 Å. At a charge of 0, one Br atom nearby moves 1.6 Å towards the site, and then has 1 Ga at 2.35 Å. At a charge of −2, one Ga atom nearby moves 3.3 Å, into the empty site, and then has 2 Br at 2.35 to 2.72 Å and 2 Ga at 2.40 Å.", "At a charge of −2 at least one starting structure didn't settle, or rearranged the whole cell, and is left out.", "At a charge of −2 it has in effect become Ga on Po's site beside a vacancy of Ga. No barrier to that change was calculated, so a plain vacancy may persist, with other levels. Only the nearest neighbours are listed, so longer bonds may be left out.", "The remaining notes are on the crystal's structure and ground state.", "The crystal lies 20 meV per atom above another structure of this formula, one built by analogy with a form of GaTeCl, in space group Pnnm."]}, "run_times": {"this_property": ["Our DFT code, r²SCAN single point (12 atoms, 30 k-points): 18 s on 4 vCPUs (Intel Xeon).", "Our DFT code, r²SCAN single point (12 atoms, 5×5×5 k-mesh): 14 s on 16 vCPUs (Intel Xeon).", "Our DFT code, r²SCAN single point with band energies (12 atoms, 30 k-points, bands at 85 k-points): 25 s on 16 vCPUs (Intel Xeon).", "Our DFT code, r²SCAN single point with band energies, 3 runs (12 atoms): from 23 s (30 k-points, bands at 10 k-points) to 44 s (48 k-points, bands at 4 k-points) on 4 vCPUs (Intel Xeon), summing to 1.7 min.", "Our DFT code, HSE06 single point with band energies (12 atoms, 30 k-points, bands at 2 k-points): 3.3 min on 16 vCPUs (Intel Xeon).", "Our DFT code, r²SCAN DFPT Γ-point phonons, permittivity and Born charges with their ground state (12 atoms, 36 k-points, 360-point k-mesh for the field's response in a reduced basis): 26 min on 16 vCPUs (Intel Xeon).", "pydefect, finite-size charge corrections, 22 runs: 2 to 4 s each on 4 vCPUs, summing to 51 s.", "Its runs, timed or not, include those on the perfect crystal, and the semilocal search for the defect's structures."]}}